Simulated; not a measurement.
{"formula": "Al2SbAs", "space_group": "P-4m2", "property": "point defect", "of": {"defect": "O on Sb's site"}, "method": {"name": "r²SCAN+rVV10 supercell at one k-point, searched from several starting structures in PBEsol, corrected for its size, and set against HSE06's band edges, with the energies of the states that are stable or nearly so from a larger supercell of 96 atoms", "program": "VASP 6.6.1, with our DFT code for the band edges and the permittivity, and pydefect 0.10.1 for the correction", "known_error": "Twenty donors' levels were 0.15 eV from measured ones on average, but the seven deeper than 0.1 eV were 0.4 off and the worst 1.4; formation energies were 0.5 eV off for Schottky and Frenkel pairs, nearly all in halides, and a like calculation of neutral oxygen vacancies was 0.8 eV off; those tests had no larger supercell."}, "notes": ["Charges from +1 to −1 were calculated, in a supercell of 48 atoms whose images lie 11.1 Å apart. There, at one mean-value k-point, away from Γ, VASP relaxed nine defect structures with PBEsol, and then, with r²SCAN+rVV10, the best at each charge that the defect held. A relaxation stops, often at its first step in the second functional, once it is predicted to gain under 4 meV more in the first or 8 meV in the second, and that gain is counted. One that runs out of steps may have up to 50 meV left. The size correction (after Kumagai and Oba) uses a static permittivity of 11.0 to 11.2 by axis.", "O₂ is taken as no richer than at 1000 K and 1 bar, and all else is at 0 K.", "The remaining notes are on the crystal's structure and ground state.", "Without spin–orbit coupling, a narrow gap in r²SCAN+rVV10 of a compound of Sb, Te, Hg or Tl can be too wide as well as too narrow.", "With spin–orbit coupling a gap in r²SCAN+rVV10 is usually too narrow, so it needn't be nearer the real one than the gap without."], "caution": "Some of these results are doubtful; see the notes after them.", "values": {"host_band_gap_eV": 1.33, "stable_charges": [1, 0, -1], "transition_levels": [{"charges": "+1/0", "above_valence_band_eV": 0.09, "below_conduction_band_eV": 1.25}, {"charges": "0/-1", "above_valence_band_eV": 0.32, "below_conduction_band_eV": 1.01}], "formation_energy_with_fermi_level_at_valence_band_top_eV": {"+1": 2.87, "0": 2.96, "-1": 3.27}, "formation_energy_with_fermi_level_in_mid_gap_eV": 2.61, "growth_for_these_energies": {"favours_the_defect": "most", "chemical_potentials_from_elements_at_0_K_eV": {"O": -5.62, "Sb": -0.47}, "in_equilibrium_with": ["the phases into which the crystal would decompose, in its place", "elemental Al", "solid AlAs from the Materials Project", "solid Al₂O₃ from the Materials Project"]}, "unpaired_electrons": {"+1": 0, "0": 1, "-1": 0}, "capture_of_a_carrier": {"charge_before": 0, "captures": "electron", "zero_phonon_line_eV": 1.01, "relaxation_energy_eV": 1.03, "mean_phonon_energy_meV": 19, "huang_rhys_factor": 54.2, "classical_barrier_to_nonradiative_capture_eV": 0.0, "emission_peak_if_radiative_eV": null, "emission_width_at_300_K_eV": null}}, "structure": {"cell": {"a": 4.177, "c": 5.92}, "sites": [["Al", "2g", 0, 0.5, 0.2692], ["Sb", "1a", 0, 0, 0], ["As", "1c", 0.5, 0.5, 0.5]], "relaxed_in": "r²SCAN+rVV10", "starting_structure": "an ordered model of a disordered alloy, made by putting other elements into a structure from the Materials Project or the Crystallography Open Database and relaxing it with the learned potential PET-OMat"}, "ground_state": {"method": "r²SCAN+rVV10", "program": "our DFT code", "energy_above_hull_meV_per_atom": 37, "magnetic_order": "none"}, "repeats": [{"of": "the study of a defect", "report": ["Where the record gives no value, any figure that this repeat has for it isn't a value either.", "With r²SCAN+rVV10, our DFT code recomputed the charge states that are stable or nearly so, on VASP's structures, with its own PAW files and elemental energies. The conditions of growth, the permittivity and HSE06's shift of the band edges weren't recomputed. Our DFT code's orbitals weren't examined, so VASP's runs decide which states count, and which of them move with a band edge. The larger supercell wasn't repeated, so our DFT code's energies are the first one's, with the changes that VASP found in the larger. VASP's values are in brackets. Counting from the valence-band top, it has (+1/0) at 0.09 eV (0.08 eV); (0/−1) at 0.33 eV (0.32 eV). The defect's formation energy in mid-gap is 2.80 eV (2.61 eV), and its emission peaks at 0.00 eV (0.00 eV). The light is that of the transition that was picked from VASP's levels, and its relaxation is 1.03 eV (1.03 eV)."], "run_times": {"this_calculation": ["Our DFT code, r²SCAN+rVV10 single point, 5 runs (48 atoms, 1 k-point): from 17 s (charged cell) to 30 s (spin-polarised) on 4 vCPUs (AMD EPYC), summing to 1.8 min.", "pydefect, finite-size charge corrections, 3 runs: 2 s each on 4 vCPUs (AMD EPYC), summing to 6 s.", "Our DFT code, r²SCAN+rVV10 single point with band energies, 2 runs (4 atoms, 245 k-points): 6 s (bands at 4 k-points) and 8 s (bands at 26 k-points) on 4 vCPUs (AMD EPYC).", "Together these used 8.4 vCPU-minutes."]}}], "notes_on_the_results": {"notes": ["Aligned by the mean electrostatic potential, HSE06's valence-band top lies 0.22 eV below r²SCAN+rVV10's, and its conduction-band bottom 0.09 eV above r²SCAN+rVV10's, whose gap is 1.02 eV with the supercell's settings. These values leave out spin–orbit coupling, which narrows the ground state's gap by 0.17 eV. Unless it is said below, a deep level stays put while those edges move, so its depth changes by that edge's shift.", "With r²SCAN+rVV10, VASP also relaxed the states that are stable or nearly so in a larger supercell, of 96 atoms whose images lie 14.5 Å apart, and corrected them likewise. That changed their energies by −0.03 eV at +1, −0.02 eV at 0 and +0.05 eV at −1. The results include those changes, while the structures, the relaxation that follows a capture and any other state's energy are the first cell's. Counting from the valence-band top, the first cell alone gave (+1/0) at 0.07 eV; (0/−1) at 0.26 eV.", "At a charge of +1, it has 4 Al at 2.12 to 2.17 Å, where Sb had 4 Al at 2.63 Å. At a charge of 0, with one unpaired electron and 42% of the atoms' spin on one Al and one O, it has 3 Al at 1.87 to 2.02 Å, where Sb had 4 Al at 2.63 Å, and lies 0.7 Å off the site, and one Al atom has moved 0.7 Å towards the defect's site. At a charge of −1, it has 2 Al at 1.74 Å, where Sb had 4 Al at 2.63 Å, and lies 1.2 Å off the site.", "These energies put the crystal 37 meV per atom above its competing phases of other formulas, so it is taken as level with them, which narrows the chemical potentials' range or fixes them.", "At a charge of 0 the defect can capture an electron from the conduction-band bottom, which frees 1.01 eV. The atoms then move, by 8.9 amu^½ Å in mass-weighted distance, and give 1.03 eV to phonons, which is more than that, so it gives off no light. By the forces that set off that motion, the phonons' mean energy is 19 meV, and so the Huang–Rhys factor is 54. The two states' parabolas cross 0.00 eV up, which is the classical barrier to capture without light. Any error in HSE06's gap passes into these energies. Stiff modes rule the phonons' mean energy, so the Huang–Rhys factor is a lower bound. In our tests in GaN, this method's emission peaks were 0.15 to 0.9 eV too low.", "The level (+1/0) lies inside r²SCAN's own valence band, and would leave the gap if it moved with that edge to HSE06's. The level (+1/0) lies so near the valence-band top that the charge +1 may not be stable. The charge 0 is stable by only 0.12 eV, which is within this method's error, so it may not be stable at all. Only the nearest neighbours are listed, so longer bonds may be left out."]}, "run_times": {"this_property": ["Our DFT code, r²SCAN single point, 2 runs (4 atoms): 5 s (96 k-points) and 9 s (392 k-points) on 4 vCPUs (AMD EPYC).", "Our DFT code, r²SCAN single point with band energies, 3 runs (4 atoms): from 5 s (96 k-points, bands at 78 k-points) to 5 s (245 k-points, bands at 4 k-points) on 4 vCPUs (AMD EPYC), summing to 15 s.", "Our DFT code, HSE06 single point with band energies (4 atoms, 245 k-points, bands at 4 k-points): 29 s on 16 vCPUs (AMD EPYC).", "Our DFT code, r²SCAN DFPT Γ-point phonons, permittivity and Born charges with their ground state (4 atoms, 216 k-points, 1,000-point k-mesh for the density and further k-points of its own for the field's response): 54 s on 4 vCPUs (AMD EPYC).", "pydefect, finite-size charge corrections, 12 runs: 2 s each on 4 vCPUs (Intel Xeon), summing to 24 s.", "Its runs, timed or not, include those on the perfect crystal, and any on an element, but not those behind its hull of competing phases."]}}